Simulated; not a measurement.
{"formula": "C10H8CaO11Zn", "space_group": "P2/c", "property": "electric field gradients and quadrupole couplings", "method": {"name": "r²SCAN+rVV10", "program": "dft", "known_error": "In our tests on 74 crystals, 83 quadrupole couplings of various elements lay typically 10% from the measured ones, and within 25% four times in five, though small ones can be far off."}, "notes": ["The gradients are for atoms at rest. Vzz is the tensor's principal value of largest size. A coupling is the size of eQVzz/h, for the isotope's tabulated quadrupole moment Q (Stone, IAEA, INDC(NDS)-0833, 2021). A site's number counts its element's sites in the structure's order.", "Our tests had no ²H. Where water or a CH₃, NH₃ or NH₄ group turns, a measured coupling is an average, and can be far smaller.", "The remaining notes are on the crystal's structure and ground state.", "The gap in r²SCAN+rVV10 is typically 20 to 30% too narrow, by our tests."], "caution": "Some of these results are doubtful; see the notes after them.", "values": {"sites": {"Ca": {"Vzz_1e21_V_per_m2": -2.31, "asymmetry": 0.9, "isotope": "43Ca", "quadrupole_coupling_size_MHz": 2.28, "highest_NQR_line_MHz": 0.446}, "Zn": {"Vzz_1e21_V_per_m2": -1.11, "asymmetry": 0.56, "Vzz_axis": "at 35° to its shortest bond (to O)", "isotope": "67Zn", "quadrupole_coupling_size_MHz": 3.27, "highest_NQR_line_MHz": 0.93}, "H1": {"Vzz_1e21_V_per_m2": 2.82, "asymmetry": 0.05, "isotope": "2H", "quadrupole_coupling_size_MHz": 0.195, "highest_NQR_line_MHz": 0.149}, "H2": {"Vzz_1e21_V_per_m2": 4.27, "asymmetry": 0.11, "isotope": "2H", "quadrupole_coupling_size_MHz": 0.295, "highest_NQR_line_MHz": 0.229}, "H3": {"Vzz_1e21_V_per_m2": 3.85, "asymmetry": 0.12, "isotope": "2H", "quadrupole_coupling_size_MHz": 0.266, "highest_NQR_line_MHz": 0.207}, "H4": {"Vzz_1e21_V_per_m2": 3.88, "asymmetry": 0.12, "isotope": "2H", "quadrupole_coupling_size_MHz": 0.268, "highest_NQR_line_MHz": 0.209}, "C1": {"Vzz_1e21_V_per_m2": 2.72, "asymmetry": 0.27}, "C2": {"Vzz_1e21_V_per_m2": 3.78, "asymmetry": 0.39}, "C3": {"Vzz_1e21_V_per_m2": 2.37, "asymmetry": 0.37}, "C4": {"Vzz_1e21_V_per_m2": 3.13, "asymmetry": 0.1}, "C5": {"Vzz_1e21_V_per_m2": 3.65, "asymmetry": 0.38}, "O1": {"Vzz_1e21_V_per_m2": -15.6, "asymmetry": 0.75, "isotope": "17O", "quadrupole_coupling_size_MHz": 9.63, "highest_NQR_line_MHz": 2.66}, "O2": {"Vzz_1e21_V_per_m2": -13.6, "asymmetry": 0.34, "isotope": "17O", "quadrupole_coupling_size_MHz": 8.43, "highest_NQR_line_MHz": 2.47}, "O3": {"Vzz_1e21_V_per_m2": -12.8, "asymmetry": 0.5, "isotope": "17O", "quadrupole_coupling_size_MHz": 7.92, "highest_NQR_line_MHz": 2.28}, "O4": {"Vzz_1e21_V_per_m2": 11.3, "asymmetry": 0.81, "isotope": "17O", "quadrupole_coupling_size_MHz": 6.98, "highest_NQR_line_MHz": 1.9}, "O5": {"Vzz_1e21_V_per_m2": 10.1, "asymmetry": 0.93, "isotope": "17O", "quadrupole_coupling_size_MHz": 6.23, "highest_NQR_line_MHz": 1.67}, "O6": {"Vzz_1e21_V_per_m2": -14.8, "asymmetry": 0.76, "isotope": "17O", "quadrupole_coupling_size_MHz": 9.14, "highest_NQR_line_MHz": 2.52}}}, "structure": {"cell": {"a": 6.054, "b": 9.637, "c": 11.34, "beta": 115.59}, "sites": [["Ca", "2e", 0, 0.0126, 0.25], ["Zn", "2f", 0.5, 0.2595, 0.25], ["H", "4g", 0.258, 0.3953, 0.9046], ["H", "4g", 0.3609, 0.3794, 0.7132], ["H", "4g", 0.4638, 0.1545, 0.8363], ["H", "4g", 0.4502, 0.0091, 0.6025], ["C", "4g", 0.0354, 0.3556, 0.0059], ["C", "4g", 0.0838, 0.2021, 0.0073], ["C", "4g", 0.1107, 0.4166, 0.4405], ["C", "4g", 0.1433, 0.4401, 0.9463], ["C", "4g", 0.2337, 0.3304, 0.3777], ["O", "2f", 0.5, 0.6822, 0.25], ["O", "4g", 0.0282, 0.1377, 0.5955], ["O", "4g", 0.2173, 0.2013, 0.3787], ["O", "4g", 0.2497, 0.1487, 0.1122], ["O", "4g", 0.3517, 0.3947, 0.3247], ["O", "4g", 0.4081, 0.07, 0.8615]], "relaxed_in": "r²SCAN+rVV10", "starting_structure": "a measured one from the Crystallography Open Database"}, "ground_state": {"method": "r²SCAN+rVV10", "program": "dft", "energy_above_hull_meV_per_atom": 121, "magnetic_order": "none"}, "notes_on_the_results": {"notes": ["Where the asymmetry is near 1, Vzz's sign and axis say little."]}, "run_times": {"this_property": ["r²SCAN+rVV10 single point with electric field gradients (62 atoms, 72 k-points): 35 s on 16 vCPUs (Intel Xeon)."]}}